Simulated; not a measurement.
{"formula": "Na2BaTi2Si4O14", "space_group": "Ima2", "property": "effective masses", "method": {"name": "r²SCAN without spin–orbit coupling or phonons, as the bare bands' conductivity masses, averaged over each edge's carriers at 300 K", "program": "The DFT code and BoltzTraP2 26.3.1"}, "notes": ["A carrier's mass is the harmonic mean over directions.", "The distance to the next band is the least at one k-point, among the states within 0.1 eV of the edge.", "A density-of-states mass gives the effective density of states at 300 K, and can lie under the conductivity mass where a band isn't parabolic.", "Values are capped at 50 mₑ. A heavier mass is only rough, and the interpolation's noise can make it far too light.", "Coordinates of k are in the reciprocal axes of the conventional cell.", "The remaining notes are on the crystal's structure and ground state.", "In a wide-gap oxide of Ti, V, Nb, Ta, Mo or W, the gap in r²SCAN is typically 0 to 15% below the measured edge of absorption, by our tests."], "caution": "Some of these results are doubtful; see the notes after them.", "structure": {"cell": {"a": 10.413, "b": 13.918, "c": 8.1}, "sites": [["Na", "4a", 0, 0, 0], ["Na", "4b", 0.25, 0.1509, 0.0064], ["Ba", "4b", 0.25, 0.7489, 0.5015], ["Ti", "4b", 0.25, 0.5316, 0.7725], ["Ti", "4b", 0.25, 0.5333, 0.2747], ["Si", "8c", 0.0297, 0.1445, 0.2962], ["Si", "8c", 0.0298, 0.1452, 0.6925], ["O", "4b", 0.25, 0.5343, 0.9838], ["O", "4b", 0.25, 0.5474, 0.4856], ["O", "8c", 0.0367, 0.1409, 0.4943], ["O", "8c", 0.0892, 0.2492, 0.2422], ["O", "8c", 0.1173, 0.0659, 0.7809], ["O", "8c", 0.1192, 0.0647, 0.2121], ["O", "8c", 0.1188, 0.6387, 0.7383], ["O", "8c", 0.1191, 0.6405, 0.2478]], "relaxed_in": "r²SCAN", "starting_structure": "a calculated one from the Materials Project"}, "values": {"electron_mass_mₑ": 18, "electron_masses_by_direction_mₑ": {"along a": 8.2, "along b": 25, "along c": "over 50"}, "electron_density_of_states_mass_mₑ": 14, "effective_density_of_conduction_states_at_300_K_per_cm3": 1.4e+21, "conduction_bottom_at": "Γ", "distance_to_the_next_conduction_band_eV": 0.0, "hole_mass_mₑ": 2.3, "hole_masses_by_direction_mₑ": {"along c": 1.5, "along a": 1.9, "along b": 9.6}, "hole_density_of_states_mass_mₑ": 2.5, "effective_density_of_valence_states_at_300_K_per_cm3": 1e+20, "valence_top_at": "zone-boundary point k = (0, 1, 0)", "distance_to_the_next_valence_band_eV": 0.1}, "ground_state": {"method": "r²SCAN", "program": "dft", "energy_above_hull_meV_per_atom": 15, "magnetic_order": "none"}, "notes_on_the_results": {"notes": ["Electrons, whose edge lies at Γ: 8.18 mₑ along a, 25.0 along b and 120 along c, with a harmonic mean of 17.6. Their density-of-states mass, with all bands and valleys, is 14.5 mₑ. At the edge's own wavevector, the next band lies 0.13 eV higher. Among the states within 0.1 eV of the edge, that vertical distance falls to zero."], "on_the_method": {"known_error": "We have no test on bands as narrow as its electrons', whose masses depend strongly on the functional, and whose real carriers often hop as small polarons, while in our tests the holes' masses of nine semiconductors were 13% off HSE06's."}}, "run_times": {"this_property": ["r²SCAN single point with band energies, 5 runs (46 atoms, 3×3×3 k-mesh): from 26 s (bands at 24 k-points) to 2.7 min (bands at 320 k-points) on 16 vCPUs (AMD EPYC), summing to 7.7 min.", "BoltzTraP2, band interpolation and Boltzmann transport (46 atoms, 14 bands, 160 irreducible k-points): 4 s on 4 vCPUs (Intel Xeon).", "Together these used 2.1 vCPU-hours."]}}